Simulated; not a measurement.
{"formula": "CaBiIn2O6", "space_group": "R3", "property": "Bader charges", "method": {"name": "r²SCAN, with Bader's analysis of the density", "program": "our DFT code", "known_error": "In our tests on over 100 crystals, our DFT code's and VASP's mean charges of an element differed by 0.01 e in the median, and by about 0.3 e at most, in perchlorates, where our DFT code's match a calculation with all the electrons."}, "notes": ["A Bader charge is not an oxidation state: in a salt it's usually smaller, and in an alloy it also counts how the atoms share the space.", "Our own script averages the atoms' charges, and gives any maximum of the density on a bond between two like atoms of a non-metal or metalloid to those atoms.", "The values leave out spin–orbit coupling.", "The remaining notes are on the crystal's structure and ground state.", "The gap of an oxide of Zn, Cd, In or tetravalent Sn in r²SCAN is often half the real one.", "r²SCAN can choose the wrong magnetic order, or give one to a crystal that really has none."], "caution": "The crystal's structure or ground state is in some doubt; see the notes after the results.", "structure": {"cell": {"a": 5.694, "c": 14.73}, "sites": [["Ca", "3a", 0, 0, 0], ["Bi", "3a", 0, 0, 0.492], ["In", "3a", 0, 0, 0.2783], ["In", "3a", 0, 0, 0.7794], ["O", "9b", 0.0255, 0.3089, 0.8797], ["O", "9b", 0.0328, 0.7347, 0.3848]], "relaxed_in": "r²SCAN", "starting_structure": "a calculated one from the Alexandria database"}, "values": {"mean_charges_e": {"Ca": 1.61, "Bi": 2.14, "In": 1.94, "O": -1.27}, "mean_basin_volumes_Å3": {"Ca": 12.1, "Bi": 16.3, "In": 12.1, "O": 14.2}}, "ground_state": {"method": "r²SCAN", "program": "our DFT code", "energy_above_hull_meV_per_atom": 61, "magnetic_order": "antiferromagnetic"}, "notes_on_the_results": {"notes": ["The remaining notes are on the crystal's structure and ground state.", "By the formula's charges, its Bi has a partly filled s shell, so in the real crystal those ions may split into two valences, and have no moments. In our tests the lowest forms of BaBiO₃, SrBiO₃ and BiO₂ had two Bi sites and no moments."]}, "run_times": {"this_property": ["Our DFT code, r²SCAN single point with Bader charges (20 atoms, 392 k-points, spin-polarised): 2.2 min on 16 vCPUs (Intel Xeon)."]}}